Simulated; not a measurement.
{"series": "Conductors on both sides of about 10 Å of melt-quenched TaN", "what_changes": "the conductor", "about": "These values are gathered from the members' own records, and the series may have further members that aren't given here. A pair of members is compared in the methods that have both. The methods disagree on it if two put it in opposite orders, each by more than any stated margin, and it's otherwise too close to tell if one is within that margin. Signs are counted likewise. A percentage is null where the mean size is within the margin. Agreement between methods doesn't show that they're right.", "quantities": [{"quantity": "the specific resistance at 300 K, in fΩ m²", "methods_and_checks": [{"for": ["Cu(111)", "Al(111)", "Al-terminated CuAl2(110)", "Al3Sc(111)", "C54 TiSi2(001)", "CoAl(110)", "CoSi(001)", "Ir(111)", "IrAl(110)", "Mo(110)", "MoSi2(110)", "NiAl(110)", "NiSi(010)", "Rh(111)", "RhAl(110)", "Ru(0001)", "RuAl(110)", "Si-terminated CoSi2(111)", "Si-terminated NiSi2(111)", "W(110)", "WSi2(110)"], "about": "Landauer transmission at zero bias between perfect leads, by plane-wave DFT, with every method on one structure. The value is 1/G − (1/G₁ + 1/G₂)/2, where G₁ and G₂ are the ballistic conductances of the two leads alone. Each quenched film is another random sample. In our first ten, a film's three samples spanned a median 19% in resistance, and 5% (but up to 42%) in rigid work. So a difference of that size between members may be chance, however well the methods agree on it. This method missed its lab check. On sharp joins of 27 pairs of elemental metals, the main method differed from the resistances measured in cold, mostly sputtered multilayers by a factor of 1.8 on average, with 16 too high, and several off by over threefold. A magnet counted by a quarter of the sum of its two spins' resistances. Without the 4 pairs that mix most in those samples the mean factor was 1.6. Where two pairs' measurements differ by over 75%, it ordered them rightly 83% of the time. Through a layer of h-BN it was many orders of magnitude under the one measurement, whose transferred sheet may not have been in clean contact. We found no usable measurement for a conducting liner, a residue or a compound's join."}, {"for": ["Co(0001)"], "about": "Landauer transmission at zero bias between perfect leads, by plane-wave DFT, with every method on one structure. The value is 1/G − (1/G₁ + 1/G₂)/2, where G₁ and G₂ are the ballistic conductances of the two leads alone. In a magnet each spin's resistance is found alone, and the two are combined in parallel. Each quenched film is another random sample. In our first ten, a film's three samples spanned a median 19% in resistance, and 5% (but up to 42%) in rigid work. So a difference of that size between members may be chance, however well the methods agree on it. This method missed its lab check. On sharp joins of 27 pairs of elemental metals, the main method differed from the resistances measured in cold, mostly sputtered multilayers by a factor of 1.8 on average, with 16 too high, and several off by over threefold. A magnet counted by a quarter of the sum of its two spins' resistances. Without the 4 pairs that mix most in those samples the mean factor was 1.6. Where two pairs' measurements differ by over 75%, it ordered them rightly 83% of the time. Through a layer of h-BN it was many orders of magnitude under the one measurement, whose transferred sheet may not have been in clean contact. We found no usable measurement for a conducting liner, a residue or a compound's join."}], "members": [{"member": "Cu(111)", "note": "The film is disordered, apart from any layering: in its most ordered slice of 16 heavy atoms, the strongest Bragg peak off the normal has 0.82 of a lattice's amplitude, against 0.69 for random places. Of its 32 N atoms, the lower lead bonds to 1 and the upper to 4. Other samples, in r²SCAN: 3.93 (0.14 J/m² higher) and 3.37 (0.22 J/m² higher).", "r²SCAN": 3.24, "PBEsol": 3.06, "LAK": 3.36}, {"member": "Al(111)", "note": "The film is partly ordered: in its most ordered slice of 16 heavy atoms, the strongest Bragg peak off the normal has 0.88 of a lattice's amplitude, against 0.70 for random places. Of its 35 N atoms, the lower lead bonds to 3 and the upper to 5. Other samples, in r²SCAN: 3.45 (0.32 J/m² higher) and 3.97 (0.69 J/m² higher).", "r²SCAN": 3.97, "PBEsol": 3.62, "LAK": 4.18}, {"member": "Al-terminated CuAl2(110)", "note": "The film is disordered, apart from any layering: in its most ordered slice of 16 heavy atoms, the strongest Bragg peak off the normal has 0.83 of a lattice's amplitude, against 0.70 for random places. Of its 34 N atoms, the lower lead bonds to 2 and the upper to 2. Other samples, in r²SCAN: 5.71 (0.05 J/m² higher) and 5.21 (0.07 J/m² higher).", "r²SCAN": 4.9, "PBEsol": 4.48, "LAK": 5.14}, {"member": "Al3Sc(111)", "note": "The film is disordered, apart from any layering: in its most ordered slice of 16 heavy atoms, the strongest Bragg peak off the normal has 0.84 of a lattice's amplitude, against 0.69 for random places. Of its 36 N atoms, the lower lead bonds to 6 and the upper to 7. So its formula is only what was put in, and its own metal has less N to itself than in bulk TaN. Other samples, in r²SCAN: 5.8 (0.23 J/m² higher) and 6.04 (0.28 J/m² higher).", "r²SCAN": 6.81, "PBEsol": 6.22, "LAK": 7.15}, {"member": "C54 TiSi2(001)", "note": "The film is disordered, apart from any layering: in its most ordered slice of 16 heavy atoms, the strongest Bragg peak off the normal has 0.81 of a lattice's amplitude, against 0.69 for random places. Of its 33 N atoms, the lower lead bonds to 4 and the upper to 3. Other samples, in r²SCAN: 6.24 (0.45 J/m² higher) and 4.71 (0.75 J/m² higher).", "r²SCAN": 6.38, "PBEsol": 6.12, "LAK": 6.41}, {"member": "Co(0001)"}, {"member": "CoAl(110)"}, {"member": "CoSi(001)", "note": "The film is disordered, apart from any layering: in its most ordered slice of 16 heavy atoms, the strongest Bragg peak off the normal has 0.77 of a lattice's amplitude, against 0.71 for random places. Of its 32 N atoms, the lower lead bonds to 3 and the upper to 1. r²SCAN's resistance is with spin, and with moments of up to 0.9 μB at or near the film. Without spin the same structure has 64.1 fΩ m² (14% more), though that slab has about 15 Å of each crystal, k-points that span 57 Å and Fermi–Dirac occupations at 300 K. PBEsol and LDA lost those moments, which may be an artefact of r²SCAN, so the value without spin is the one to compare across methods. In r²SCAN, PBEsol and LDA: a crystal has few channels. In r²SCAN, PBEsol and LDA: the program recommends a higher cutoff, though in four stacks with CoSi one that was 1.6 times as high changed PBEsol's resistance by under 0.3%. In PBEsol and LDA: some or all of the moments that the run started with faded. The largest moment between the leads is 0.9 μB in r²SCAN, 0.0 μB in PBEsol and 0.0 μB in LDA. Other samples, in r²SCAN: 75.5 (0.37 J/m² higher) and 143 (0.55 J/m² higher).", "r²SCAN": 56.1, "PBEsol": 56.0, "LDA": 54.9}, {"member": "Ir(111)", "note": "The film is partly ordered: in its most ordered slice of 16 heavy atoms, the strongest Bragg peak off the normal has 0.85 of a lattice's amplitude, against 0.69 for random places. Of its 32 N atoms, the lower lead bonds to none and the upper to none. Other samples, in r²SCAN: 5.91 (0.20 J/m² higher) and 5.74 (0.51 J/m² higher).", "r²SCAN": 6.48, "PBEsol": 5.73, "LAK": 7.09}, {"member": "IrAl(110)", "note": "The film is disordered, apart from any layering: in its most ordered slice of 16 heavy atoms, the strongest Bragg peak off the normal has 0.79 of a lattice's amplitude, against 0.69 for random places. Of its 32 N atoms, the lower lead bonds to 1 and the upper to 1. Other samples, in r²SCAN: 11.1 (0.59 J/m² higher) and 27.2 (0.72 J/m² higher).", "r²SCAN": 16.8, "PBEsol": 15.1, "LAK": 20.8, "PBEsol+SOC": 16.5}, {"member": "Mo(110)", "note": "The film is disordered, apart from any layering: in its most ordered slice of 16 heavy atoms, the strongest Bragg peak off the normal has 0.73 of a lattice's amplitude, against 0.70 for random places. Of its 35 N atoms, the lower lead bonds to 4 and the upper to 5. Other samples, in r²SCAN: 3.4 (0.09 J/m² higher) and 3.42 (0.11 J/m² higher).", "r²SCAN": 4.32, "PBEsol": 3.91, "LAK": 4.69}, {"member": "MoSi2(110)", "note": "The film is disordered, apart from any layering: in its most ordered slice of 16 heavy atoms, the strongest Bragg peak off the normal has 0.77 of a lattice's amplitude, against 0.70 for random places. Of its 37 N atoms, the lower lead bonds to 3 and the upper to 3. In r²SCAN, PBEsol and LAK: a crystal has few channels. Other samples, in r²SCAN: 21.1 (0.07 J/m² higher) and 15.4 (0.21 J/m² higher).", "r²SCAN": 16.1, "PBEsol": 15.5, "LAK": 19.1}, {"member": "NiAl(110)", "note": "The film is disordered, apart from any layering: in its most ordered slice of 16 heavy atoms, the strongest Bragg peak off the normal has 0.81 of a lattice's amplitude, against 0.71 for random places. Of its 39 N atoms, the lower lead bonds to 3 and the upper to 4. Other samples, in r²SCAN: 4.69 (0.70 J/m² higher) and 4.24 (0.84 J/m² higher).", "r²SCAN": 3.6, "PBEsol": 3.42, "LAK": 3.76}, {"member": "NiSi(010)", "note": "The film is disordered, apart from any layering: in its most ordered slice of 16 heavy atoms, the strongest Bragg peak off the normal has 0.75 of a lattice's amplitude, against 0.71 for random places. Of its 36 N atoms, the lower lead bonds to 1 and the upper to 4. Other samples, in r²SCAN: 5.63 (0.17 J/m² higher) and 5.42 (0.29 J/m² higher).", "r²SCAN": 5.51, "PBEsol": 5.12, "LAK": 5.85}, {"member": "Rh(111)", "note": "The film is partly ordered: in its most ordered slice of 16 heavy atoms, the strongest Bragg peak off the normal has 0.90 of a lattice's amplitude, against 0.70 for random places. Of its 31 N atoms, the lower lead bonds to 2 and the upper to none. Other samples, in r²SCAN: 5.31 (0.73 J/m² higher) and 4.67 (0.79 J/m² higher).", "r²SCAN": 6.05, "PBEsol": 5.19, "LAK": 6.91}, {"member": "RhAl(110)", "note": "The film is disordered, apart from any layering: in its most ordered slice of 16 heavy atoms, the strongest Bragg peak off the normal has 0.76 of a lattice's amplitude, against 0.70 for random places. Of its 31 N atoms, the lower lead bonds to 4 and the upper to none. Other samples, in r²SCAN: 9.71 (0.04 J/m² higher) and 12 (0.13 J/m² higher).", "r²SCAN": 10.5, "PBEsol": 9.49, "LAK": 11.4}, {"member": "Ru(0001)", "note": "The film is disordered, apart from any layering: in its most ordered slice of 16 heavy atoms, the strongest Bragg peak off the normal has 0.79 of a lattice's amplitude, against 0.69 for random places. Of its 32 N atoms, the lower lead bonds to 3 and the upper to none. Other samples, in r²SCAN: 4.44 (0.20 J/m² higher) and 5.32 (0.30 J/m² higher).", "r²SCAN": 4.86, "PBEsol": 4.38, "LAK": 5.33}, {"member": "RuAl(110)", "note": "The film is disordered, apart from any layering: in its most ordered slice of 16 heavy atoms, the strongest Bragg peak off the normal has 0.81 of a lattice's amplitude, against 0.69 for random places. Of its 31 N atoms, the lower lead bonds to none and the upper to 2. Other samples, in r²SCAN: 6.89 (0.16 J/m² higher) and 5.51 (0.30 J/m² higher).", "r²SCAN": 5.95, "PBEsol": 5.34, "LAK": 6.42}, {"member": "Si-terminated CoSi2(111)", "note": "The film is disordered, apart from any layering: in its most ordered slice of 16 heavy atoms, the strongest Bragg peak off the normal has 0.69 of a lattice's amplitude, against 0.70 for random places. Of its 31 N atoms, the lower lead bonds to 5 and the upper to 1. Other samples, in r²SCAN: 6.14 (0.16 J/m² higher) and 7.23 (0.27 J/m² higher).", "r²SCAN": 4.63, "PBEsol": 4.31, "LAK": 5.0}, {"member": "Si-terminated NiSi2(111)", "note": "The film is disordered, apart from any layering: in its most ordered slice of 16 heavy atoms, the strongest Bragg peak off the normal has 0.83 of a lattice's amplitude, against 0.69 for random places. Of its 31 N atoms, the lower lead bonds to none and the upper to 3. Other samples, in r²SCAN: 8.35 (0.15 J/m² higher) and 11.3 (0.34 J/m² higher).", "r²SCAN": 9.45, "PBEsol": 8.31, "LAK": 10.4}, {"member": "W(110)", "note": "The film is disordered, apart from any layering: in its most ordered slice of 16 heavy atoms, the strongest Bragg peak off the normal has 0.84 of a lattice's amplitude, against 0.71 for random places. Of its 36 N atoms, the lower lead bonds to 5 and the upper to 5. Other samples, in r²SCAN: 4.79 (0.20 J/m² higher) and 4.82 (0.43 J/m² higher).", "r²SCAN": 5.57, "PBEsol": 4.93, "LAK": 6.29}, {"member": "WSi2(110)", "note": "The film is disordered, apart from any layering: in its most ordered slice of 16 heavy atoms, the strongest Bragg peak off the normal has 0.81 of a lattice's amplitude, against 0.70 for random places. Of its 37 N atoms, the lower lead bonds to 2 and the upper to 3. In r²SCAN, PBEsol, LAK and PBEsol+SOC: a crystal has few channels. Other samples, in r²SCAN: 19.4 (0.14 J/m² higher) and 22.8 (0.24 J/m² higher).", "r²SCAN": 18.3, "PBEsol": 15.8, "LAK": 19.4, "PBEsol+SOC": 17.1}]}, {"quantity": "the least rigid work of separation that was found, in J/m²", "methods_and_checks": ["Plane-wave DFT, at 0 K, with the other methods as single points. Each quenched film is another random sample. In our first ten, a film's three samples spanned a median 19% in resistance, and 5% (but up to 42%) in rigid work. So a difference of that size between members may be chance, however well the methods agree on it. The stack is parted at the weakest rigid cut that was found, which may run through the film, along one of its faces or just inside a lead. The rigid work of separation leaves each half's atoms as they were. Works of adhesion missed our lab check, on 12 similar pairs, nearly all with Cu. Clean cells at 0 K differed from the measurements, most of which were made hot, by 99% of their size on average (10 too high)."], "members": [{"member": "Cu(111)", "note": "The film is disordered, apart from any layering: in its most ordered slice of 16 heavy atoms, the strongest Bragg peak off the normal has 0.82 of a lattice's amplitude, against 0.69 for random places. Of its 32 N atoms, the lower lead bonds to 1 and the upper to 4. The cut parts the whole film cleanly from the upper lead. Other samples, in r²SCAN: 1.84 and 2.69.", "r²SCAN": 2.69, "PBEsol": 2.88, "RPBE": 2.06}, {"member": "Al(111)", "note": "The film is partly ordered: in its most ordered slice of 16 heavy atoms, the strongest Bragg peak off the normal has 0.88 of a lattice's amplitude, against 0.70 for random places. Of its 35 N atoms, the lower lead bonds to 3 and the upper to 5. The cut leaves the film whole, and tears 12 Al from the upper lead (whose planes have 12). Other samples, in r²SCAN: 1.89 and 1.71.", "r²SCAN": 1.73, "PBEsol": 1.84, "RPBE": 1.43}, {"member": "Al-terminated CuAl2(110)", "note": "The film is disordered, apart from any layering: in its most ordered slice of 16 heavy atoms, the strongest Bragg peak off the normal has 0.83 of a lattice's amplitude, against 0.70 for random places. Of its 34 N atoms, the lower lead bonds to 2 and the upper to 2. The cut leaves the film whole, and tears 8 Al + 8 Cu from the lower lead. Other samples, in r²SCAN: 2.47 and 2.40.", "r²SCAN": 2.49, "PBEsol": 2.65, "RPBE": 2.04}, {"member": "Al3Sc(111)", "note": "The film is disordered, apart from any layering: in its most ordered slice of 16 heavy atoms, the strongest Bragg peak off the normal has 0.84 of a lattice's amplitude, against 0.69 for random places. Of its 36 N atoms, the lower lead bonds to 6 and the upper to 7. So its formula is only what was put in, and its own metal has less N to itself than in bulk TaN. The cut leaves the film whole, and tears 9 Al + 3 Sc from the upper lead. Other samples, in r²SCAN: 2.57 and 2.40.", "r²SCAN": 2.54, "PBEsol": 2.66, "RPBE": 2.12}, {"member": "C54 TiSi2(001)", "note": "The film is disordered, apart from any layering: in its most ordered slice of 16 heavy atoms, the strongest Bragg peak off the normal has 0.81 of a lattice's amplitude, against 0.69 for random places. Of its 33 N atoms, the lower lead bonds to 4 and the upper to 3. The cut leaves the film whole, and tears 8 Si + 4 Ti from the upper lead. Other samples, in r²SCAN: 3.56 and 3.75.", "r²SCAN": 3.71, "PBEsol": 3.97, "RPBE": 3.2}, {"member": "Co(0001)"}, {"member": "CoAl(110)"}, {"member": "CoSi(001)", "note": "The film is disordered, apart from any layering: in its most ordered slice of 16 heavy atoms, the strongest Bragg peak off the normal has 0.77 of a lattice's amplitude, against 0.71 for random places. Of its 32 N atoms, the lower lead bonds to 3 and the upper to 1. The cut leaves the film whole, and tears 8 Co + 8 Si from the upper lead. Other samples, in r²SCAN: 4.05 and 4.06.", "r²SCAN": 4.08, "PBEsol": 4.75, "RPBE": 3.58}, {"member": "Ir(111)", "note": "The film is partly ordered: in its most ordered slice of 16 heavy atoms, the strongest Bragg peak off the normal has 0.85 of a lattice's amplitude, against 0.69 for random places. Of its 32 N atoms, the lower lead bonds to none and the upper to none. The cut leaves the film whole, and tears 12 Ir from the upper lead (whose planes have 12). Other samples, in r²SCAN: 3.88 and 3.89.", "r²SCAN": 3.73, "PBEsol": 4.09, "RPBE": 2.98}, {"member": "IrAl(110)", "note": "The film is disordered, apart from any layering: in its most ordered slice of 16 heavy atoms, the strongest Bragg peak off the normal has 0.79 of a lattice's amplitude, against 0.69 for random places. Of its 32 N atoms, the lower lead bonds to 1 and the upper to 1. The cut leaves the film whole, and tears 6 Al + 6 Ir from the upper lead. Other samples, in r²SCAN: 3.48 and 3.84.", "r²SCAN": 4.24, "PBEsol": 4.36, "RPBE": 3.51}, {"member": "Mo(110)", "note": "The film is disordered, apart from any layering: in its most ordered slice of 16 heavy atoms, the strongest Bragg peak off the normal has 0.73 of a lattice's amplitude, against 0.70 for random places. Of its 35 N atoms, the lower lead bonds to 4 and the upper to 5. The cut parts the whole film cleanly from the lower lead. Other samples, in r²SCAN: 5.31 and 4.89.", "r²SCAN": 4.64, "PBEsol": 4.86, "RPBE": 3.89}, {"member": "MoSi2(110)", "note": "The film is disordered, apart from any layering: in its most ordered slice of 16 heavy atoms, the strongest Bragg peak off the normal has 0.77 of a lattice's amplitude, against 0.70 for random places. Of its 37 N atoms, the lower lead bonds to 3 and the upper to 3. The cut parts the whole film cleanly from the upper lead. Other samples, in r²SCAN: 4.01 and 3.66.", "r²SCAN": 3.93, "PBEsol": 4.17, "RPBE": 3.33}, {"member": "NiAl(110)", "note": "The film is disordered, apart from any layering: in its most ordered slice of 16 heavy atoms, the strongest Bragg peak off the normal has 0.81 of a lattice's amplitude, against 0.71 for random places. Of its 39 N atoms, the lower lead bonds to 3 and the upper to 4. The cut parts the whole film cleanly from the upper lead. Other samples, in r²SCAN: 3.03 and 3.29.", "r²SCAN": 3.34, "PBEsol": 3.5, "RPBE": 2.73}, {"member": "NiSi(010)", "note": "The film is disordered, apart from any layering: in its most ordered slice of 16 heavy atoms, the strongest Bragg peak off the normal has 0.75 of a lattice's amplitude, against 0.71 for random places. Of its 36 N atoms, the lower lead bonds to 1 and the upper to 4. The cut parts the whole film cleanly from the upper lead. Other samples, in r²SCAN: 3.32 and 3.96.", "r²SCAN": 3.51, "PBEsol": 3.67, "RPBE": 2.87}, {"member": "Rh(111)", "note": "The film is partly ordered: in its most ordered slice of 16 heavy atoms, the strongest Bragg peak off the normal has 0.90 of a lattice's amplitude, against 0.70 for random places. Of its 31 N atoms, the lower lead bonds to 2 and the upper to none. The cut leaves the film whole, and tears 12 Rh from the upper lead (whose planes have 12). Other samples, in r²SCAN: 3.60 and 3.40.", "r²SCAN": 3.5, "PBEsol": 3.93, "RPBE": 2.78}, {"member": "RhAl(110)", "note": "The film is disordered, apart from any layering: in its most ordered slice of 16 heavy atoms, the strongest Bragg peak off the normal has 0.76 of a lattice's amplitude, against 0.70 for random places. Of its 31 N atoms, the lower lead bonds to 4 and the upper to none. The cut parts the whole film cleanly from the lower lead. Other samples, in r²SCAN: 3.51 and 2.86.", "r²SCAN": 2.71, "PBEsol": 2.89, "RPBE": 2.14}, {"member": "Ru(0001)", "note": "The film is disordered, apart from any layering: in its most ordered slice of 16 heavy atoms, the strongest Bragg peak off the normal has 0.79 of a lattice's amplitude, against 0.69 for random places. Of its 32 N atoms, the lower lead bonds to 3 and the upper to none. The cut leaves 1 N of the film below it and 32 Ta + 31 N above. Other samples, in r²SCAN: 4.65 and 4.63.", "r²SCAN": 4.64, "PBEsol": 4.86, "RPBE": 3.83}, {"member": "RuAl(110)", "note": "The film is disordered, apart from any layering: in its most ordered slice of 16 heavy atoms, the strongest Bragg peak off the normal has 0.81 of a lattice's amplitude, against 0.69 for random places. Of its 31 N atoms, the lower lead bonds to none and the upper to 2. The cut leaves the film whole, and tears 6 Al + 6 Ru from the lower lead. Other samples, in r²SCAN: 3.93 and 3.86.", "r²SCAN": 4.2, "PBEsol": 4.36, "RPBE": 3.51}, {"member": "Si-terminated CoSi2(111)", "note": "The film is disordered, apart from any layering: in its most ordered slice of 16 heavy atoms, the strongest Bragg peak off the normal has 0.69 of a lattice's amplitude, against 0.70 for random places. Of its 31 N atoms, the lower lead bonds to 5 and the upper to 1. The cut parts the whole film cleanly from the lower lead. Other samples, in r²SCAN: 3.50 and 3.45.", "r²SCAN": 3.33, "PBEsol": 3.53, "RPBE": 2.68}, {"member": "Si-terminated NiSi2(111)", "note": "The film is disordered, apart from any layering: in its most ordered slice of 16 heavy atoms, the strongest Bragg peak off the normal has 0.83 of a lattice's amplitude, against 0.69 for random places. Of its 31 N atoms, the lower lead bonds to none and the upper to 3. The cut leaves the film whole, and tears 12 Si + 6 Ni from the upper lead. Other samples, in r²SCAN: 2.63 and 2.63.", "r²SCAN": 2.64, "PBEsol": 2.78, "RPBE": 2.02}, {"member": "W(110)", "note": "The film is disordered, apart from any layering: in its most ordered slice of 16 heavy atoms, the strongest Bragg peak off the normal has 0.84 of a lattice's amplitude, against 0.71 for random places. Of its 36 N atoms, the lower lead bonds to 5 and the upper to 5. The cut leaves 9 N + 9 Ta of the film below it and 27 N + 27 Ta above. Other samples, in r²SCAN: 4.96 and 4.73.", "r²SCAN": 5.24, "PBEsol": 5.38, "RPBE": 4.33}, {"member": "WSi2(110)", "note": "The film is disordered, apart from any layering: in its most ordered slice of 16 heavy atoms, the strongest Bragg peak off the normal has 0.81 of a lattice's amplitude, against 0.70 for random places. Of its 37 N atoms, the lower lead bonds to 2 and the upper to 3. The cut parts the whole film cleanly from the upper lead. Other samples, in r²SCAN: 3.95 and 3.58.", "r²SCAN": 3.99, "PBEsol": 4.24, "RPBE": 3.43}]}]}